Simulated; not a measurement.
{"title": "Hydrogen abstraction by a radical, on AlN(10-10), with one NH₂ on each top Al and one H on each top N: first AlMe₂(OiPr) monomer binds at N–H and loses Me as CH₄; and in this step the radical N takes a hydrogen from the grafted group's OiPr", "sort": "hydrogen abstraction by a radical", "process": "Steps of this sort occur in a plasma's half-cycle of atomic layer deposition. These molecules and this surface are one of many combinations that were calculated for comparison, and need not be a working process.", "equation": "N–AlMe(OiPr)* + N → N–AlMe(OCMe₂)* + NH", "notation": "A star marks what is bound to the surface. The atoms before a grafted atom count the surface's hydrogens that its ligands have taken, and it may be bonded to more. Me is methyl and OiPr is isopropoxo.", "surface": "AlN(10-10), with one NH₂ on each top Al and one H on each top N, carrying the product of N–H* + AlMe₂(OiPr) → N–AlMe(OiPr)* + CH₄. Its Al atom is bonded to one N and one NH₂ of the face's own", "molecules": ["AlMe₂(OiPr), isopropoxodimethylaluminium (DMAI)", "N, nitrogen atom"], "series": [{"series": "on AlN(10-10), with one NH₂ on each top Al and one H on each top N: first AlMe₂(OiPr) monomer binds at N–H and loses Me as CH₄; and in this step the radical N takes a hydrogen from the grafted group's L", "what_changes": "which ligand L reacts", "here": "OiPr"}, {"series": "on AlN(10-10), with one NH₂ on each top Al and one H on each top N: first AlMe₂(OiPr) monomer binds at N–H and loses Me as CH₄; and in this step the radical R takes a hydrogen from the grafted group's OiPr", "what_changes": "the radical R", "here": "N"}], "method": {"slab": "The slab was cut from the bulk crystal, with 4 bilayers and the same ending on its back. That and the lowest 2 bilayers are held. The best arrangements from annealing with the learned potential PET-MAD-S were at most 0.01 eV lower in DFT. The cell has r²SCAN+rVV10's own lattice constants. For this record DFT relaxed all but the 72 held atoms of the slab's 159 (Al₄₉C₄H₄₅N₆₀O), in a periodic cell of 10.56 by 9.95 Å at 118° (0.93 nm²) that is 30 Å high. Any DFT that went into making the slab beforehand, as for its lattice constants, was done in our DFT code, another plane-wave PAW code.", "dft": "Plane-wave PAW DFT in VASP 6.6.1, with a cutoff of 500 eV, the Γ point alone, Gaussian smearing of 0.01 eV and a dipole correction. Each gas is one molecule in a box, at the same cutoff. The PAW datasets are VASP's Al, C_GW_new, H_GW, N_GW_new and O_GW_new, whose projectors are applied in real space on slabs. Structures were converged on r²SCAN+rVV10's own forces, to 0.03 eV/Å unless a doubt says otherwise, by our optimiser, in which a learned potential only chooses the next point. Each energy is then a single point from a fresh start, with its total moment held at a whole number. Where a closed shell on a slab had orbitals that polarise easily, or a narrow gap, a start with opposed moments was tried too, and a triplet if that won, if the gap was narrow or, in r²SCAN+rVV10, if one atom had filled and empty levels close together. A molecule with a small gap was tried at other total moments. Other methods began from r²SCAN+rVV10's moments, and on a slab kept an open shell's total. The lowest state is given, and that search can miss a lower one. The values in HSE06-D3(BJ), rev-vdW-DF2 and RPBE are such single points on r²SCAN+rVV10's structures, and not those methods' own minima or saddles. RPBE has no dispersion term, so can put a state that dispersion binds, as it does a large adsorbed molecule, far too high. Short launches in RPBE start each run, seed its spins, and print the charges of r²SCAN+rVV10's orbitals, which they then hold still. Their energies and forces, of which VASP can warn, aren't used.", "search": "The radical was set down by rule at the most open site, and the path was sought in DFT from there, with no wider search. Each saddle has a negative curvature in DFT, and was followed down on both sides. Another path, or another reaction altogether, may exist.", "zero_point_terms": "They are harmonic, from the vibrations of 12 atoms at and around the reacting bonds, with all the others held. Each is for r²SCAN+rVV10's own states, and needn't suit a method whose value is between others. DFT's are from central differences of 0.03 Å, which soften the turning of an X–H, so that a free H₂'s or HF's reads up to about 200i cm⁻¹. "}, "known_errors": ["This sort of step hasn't been checked against measurements. Where 17 of our saddles' energies from the gas were set against experiments, mostly for small molecules on silicon and metals, r²SCAN+rVV10 was off by 0.38 eV on average (70% of their mean size), and too low in 16. On the same structures the error was 0.30 eV (55%) in rev-vdW-DF2, 0.28 eV (51%) in RPBE. These checks, and any counts of repeated searches, are from calculations in our DFT code, another code. On our DFT code's structures for 81 cases, VASP's barriers and energies differed from that code's by a mean 0.016 eV in r²SCAN+rVV10 (1.4% of their mean size), by 0.009 eV or less in HSE06-D3(BJ) and RPBE (under 1%), and by 0.031 eV in rev-vdW-DF2 (3%). In the 38 quickest of 64 cases that were repeated whole, r²SCAN+rVV10's values differed by a median 0.013 eV (1%). But three of those searches ended with another path or site, and had values up to fourfold, or 1.5 eV, apart.", "In our DFT code, a finer k-mesh moved barriers and reaction energies by under 0.01 eV on average (under 1%), and by 0.17 eV at most.", "Energies are electronic ones, extrapolated to no smearing, with no zero-point, thermal or entropy terms and no spin–orbit coupling. They hold for this slab and coverage, and the slab's size wasn't varied for this case."], "reacting_bonds": {"site_and_mechanism": "from a CH bonded to two C and one O", "bonds_to_form": ["N160–H156"], "bonds_to_break": ["C150–H156"]}, "outcome": "One saddle was found on the path. The path's largest rise is from the path's start to the products apart.", "values": [{"quantity": "barrier", "definition": "The energy of the saddle less that of the path's start.", "eV": {"r²SCAN+rVV10": 0.38, "HSE06-D3(BJ)": 0.47, "rev-vdW-DF2": 0.28, "RPBE": 0.29}, "agreement": "The slab's 3 methods with dispersion span 0.19 eV, or 50% of r²SCAN+rVV10's value.", "zero_point_term_to_add_eV": {"r²SCAN+rVV10": -0.18}}, {"quantity": "saddle's energy from the gas", "definition": "The energy of the saddle less that of the reactants apart. It's negative where the saddle lies below the gas's level.", "eV": {"r²SCAN+rVV10": 0.27, "HSE06-D3(BJ)": 0.38, "rev-vdW-DF2": 0.14, "RPBE": 0.31}, "agreement": "The slab's 3 methods with dispersion agree on the sign, and span 0.24 eV, or 89% of r²SCAN+rVV10's value. RPBE, without dispersion, has the same sign as r²SCAN+rVV10.", "zero_point_term_to_add_eV": {"r²SCAN+rVV10": -0.18}}, {"quantity": "reverse barrier", "definition": "The energy of the saddle less that of the path's end.", "eV": {"r²SCAN+rVV10": 0.19, "HSE06-D3(BJ)": 0.27, "rev-vdW-DF2": 0.11, "RPBE": 0.21}, "agreement": "The slab's 3 methods with dispersion span 0.16 eV, or 84% of r²SCAN+rVV10's value.", "zero_point_term_to_add_eV": {"r²SCAN+rVV10": -0.07}}, {"quantity": "largest rise", "definition": "Each method's own largest rise from one state to a later one, between the reactants and the products, among the states that it calculated. In r²SCAN+rVV10 it's from the path's start to the products apart.", "eV": {"r²SCAN+rVV10": 0.47, "HSE06-D3(BJ)": 0.47, "rev-vdW-DF2": 0.45, "RPBE": 0.31}, "agreement": "The slab's 3 methods with dispersion span 0.02 eV, or 4% of r²SCAN+rVV10's value.", "zero_point_term_to_add_eV": {"r²SCAN+rVV10": -0.18}}, {"quantity": "adsorption energy", "definition": "The energy of the path's start less that of the reactants apart. It's negative where the gas binds, before it reacts. That state is only where the aimed path led, and no other place was searched.", "eV": {"r²SCAN+rVV10": -0.11, "HSE06-D3(BJ)": -0.09, "rev-vdW-DF2": -0.14, "RPBE": 0.02}, "agreement": "The slab's 3 methods with dispersion agree on the sign, and span 0.05 eV, or 45% of r²SCAN+rVV10's value.", "zero_point_term_to_add_eV": {"r²SCAN+rVV10": 0.01}}, {"quantity": "reaction energy", "definition": "The energy of the products apart less that of the reactants apart. It's negative where the step releases energy. The surface after was relaxed from this path's end, and may not be in its lowest form.", "eV": {"r²SCAN+rVV10": 0.36, "HSE06-D3(BJ)": 0.36, "rev-vdW-DF2": 0.31, "RPBE": 0.12}, "agreement": "The slab's 3 methods with dispersion agree on the sign, and span 0.05 eV, or 14% of r²SCAN+rVV10's value. RPBE, without dispersion, has the same sign as r²SCAN+rVV10.", "zero_point_term_to_add_eV": {"r²SCAN+rVV10": -0.17}}, {"quantity": "reaction energy before anything leaves", "definition": "The energy of the path's end less that of the reactants apart.", "eV": {"r²SCAN+rVV10": 0.08, "HSE06-D3(BJ)": 0.11, "rev-vdW-DF2": 0.03, "RPBE": 0.1}, "agreement": "The slab's 3 methods with dispersion agree on the sign, and span 0.08 eV. RPBE, without dispersion, has the same sign as r²SCAN+rVV10.", "zero_point_term_to_add_eV": {"r²SCAN+rVV10": -0.11}}, {"quantity": "desorption energy of what leaves", "definition": "The energy of the products apart less that of the path's end. It includes the surface's relaxation afterwards, and no barrier to it was searched for.", "eV": {"r²SCAN+rVV10": 0.28, "HSE06-D3(BJ)": 0.25, "rev-vdW-DF2": 0.28, "RPBE": 0.02}, "agreement": "The slab's 3 methods with dispersion agree on the sign, and span 0.03 eV, or 11% of r²SCAN+rVV10's value.", "zero_point_term_to_add_eV": {"r²SCAN+rVV10": -0.06}}], "rate_constants": {"about": "log₁₀ of rates in s⁻¹ over one saddle at one site, by harmonic transition-state theory. Each takes its method's energies, and r²SCAN+rVV10's quantum vibrations of the atoms that the zero-point terms cover, with those under 50 cm⁻¹ raised to that. The spread is that of the methods with dispersion. It isn't the whole error, since tunnelling, other paths, anharmonic motion and the other atoms' entropy are left out. None is given where a barrier is too low for the theory, or from a molecule that the method binds by under 3kT. They haven't been checked against measurements, and aren't rates of growth or etching.", "tables": [{"of": "From the gas over the saddle. It's for a free site and an ideal gas at 1 Torr, and holds while adsorbed molecules mostly desorb again. None is given where they would mostly fill the site.", "rates": [{"celsius": 100, "log10_per_second": {"r²SCAN+rVV10": 3.7, "HSE06-D3(BJ)": 2.2, "rev-vdW-DF2": null, "RPBE": 3.1}}, {"celsius": 200, "log10_per_second": {"r²SCAN+rVV10": 4.1, "HSE06-D3(BJ)": 2.9, "rev-vdW-DF2": null, "RPBE": 3.6}}, {"celsius": 300, "log10_per_second": {"r²SCAN+rVV10": 4.3, "HSE06-D3(BJ)": 3.3, "rev-vdW-DF2": null, "RPBE": 3.9}}, {"celsius": 400, "log10_per_second": {"r²SCAN+rVV10": 4.5, "HSE06-D3(BJ)": 3.7, "rev-vdW-DF2": null, "RPBE": 4.2}}]}, {"of": "From the path's start over the saddle. The molecule can desorb instead, so this doesn't rank gases by how readily they react.", "rates": [{"celsius": 100, "log10_per_second": {"r²SCAN+rVV10": 9.8, "HSE06-D3(BJ)": null, "rev-vdW-DF2": 11.1, "RPBE": null}}, {"celsius": 200, "log10_per_second": {"r²SCAN+rVV10": null, "HSE06-D3(BJ)": null, "rev-vdW-DF2": 11.4, "RPBE": null}}]}, {"of": "Backwards from the path's end over the saddle. The molecule can desorb instead, so this doesn't rank gases by how readily they react.", "rates": [{"celsius": 100, "log10_per_second": {"r²SCAN+rVV10": 10.8, "HSE06-D3(BJ)": 9.7, "rev-vdW-DF2": 11.9, "RPBE": null}, "spread_in_decades": 2.2}, {"celsius": 200, "log10_per_second": {"r²SCAN+rVV10": 11.1, "HSE06-D3(BJ)": 10.2, "rev-vdW-DF2": 12.0, "RPBE": null}, "spread_in_decades": 1.8}, {"celsius": 300, "log10_per_second": {"r²SCAN+rVV10": 11.4, "HSE06-D3(BJ)": 10.6, "rev-vdW-DF2": 12.1, "RPBE": null}, "spread_in_decades": 1.5}, {"celsius": 400, "log10_per_second": {"r²SCAN+rVV10": 11.5, "HSE06-D3(BJ)": 10.9, "rev-vdW-DF2": 12.1, "RPBE": null}, "spread_in_decades": 1.2}]}]}, "notes": ["A separate search over sites and conformers found no product of this equation alone that lies more than 0.05 eV below this path's.", "HSE06-D3(BJ)'s exact exchange is on VASP's coarser grid (PRECFOCK = Fast). "], "states": {"about": "All of these are r²SCAN+rVV10's, unless a key names another method. An atom's number is its place in the cell, and a bonded neighbour is any atom within about 1.3 times the sum of the covalent radii, which at a saddle can be a mere contact. Energies count from the surface before the step, with any arriving gas far away. An imaginary wavenumber is from DFT's curvature along a direction that the optimiser's model gave, so its size is roughly a lower limit. Stiff vibrations are the harmonic ones above 1300 cm⁻¹, of the atoms around the reacting bonds alone. An atom's moment is that within its Voronoi cell. A slab's gap and edges are those of the whole thin slab at its k-points, surface states and underside included, so they aren't the material's own. Where a molecule has no bound empty level, its LUMO is a state of its box. The dipole is the whole cell's, and is positive where its positive end is on top. Bader's charges are from VASP's smooth valence density, in basins that critic2 found, and in tests lay up to 0.23 e from those of our DFT code (about 6% of Si's, and 10% of H's). ", "in_order": [{"state": "the surface before the step", "is": "a minimum", "lengths_Å": {"C150–H156": 1.11}, "bonded_neighbours_Å": {"C150": "H156 1.11, O152 1.42, C151 1.52, C149 1.53", "H156": "C150 1.11"}, "bader_charges_e": {"C150": 0.61, "H156": -0.05}, "gap_eV": {"r²SCAN+rVV10": 4.17, "HSE06-D3(BJ)": 4.92}, "band_edges_from_the_vacuum_eV": {"r²SCAN+rVV10": {"highest_filled": -5.24, "lowest_empty": -1.06}, "HSE06-D3(BJ)": {"highest_filled": -5.89, "lowest_empty": -0.97}}, "dipole_e_Å": 0.02}, {"state": "the arriving gas", "is": "an atom of N", "bonded_neighbours_Å": {"N160": "none"}, "bader_charges_e": {"N160": 0.0}, "moments_muB": {"molecule": 3.0, "N160": 3.0}}, {"state": "the path's start", "is": "a minimum", "energy_eV": -0.11, "lengths_Å": {"N160–H156": 2.52, "C150–H156": 1.11}, "bonded_neighbours_Å": {"C150": "H156 1.11, O152 1.42, C149 1.52, C151 1.52", "H156": "C150 1.11", "N160": "none"}, "bader_charges_e": {"C150": 0.59, "H156": -0.02, "N160": -0.03}, "moments_muB": {"cell": 3.0, "N160": 2.9}, "gap_eV": {"r²SCAN+rVV10": 2.1, "HSE06-D3(BJ)": 3.16}, "dipole_e_Å": 0.0}, {"state": "the saddle", "is": "a saddle", "energy_eV": 0.27, "lengths_Å": {"N160–H156": 1.26, "C150–H156": 1.4}, "angles_deg": {"C150–H156–N160": 177}, "imaginary_wavenumber_per_cm": 1346, "bonded_neighbours_Å": {"C150": "O152 1.37, H156 1.40, C151 1.51, C149 1.51", "H156": "N160 1.26, C150 1.40", "N160": "H156 1.26"}, "bader_charges_e": {"C150": 0.54, "H156": 0.25, "N160": -0.32}, "moments_muB": {"cell": 3.0, "N160": 2.22, "C150": 0.34, "H156": 0.16}, "gap_eV": {"r²SCAN+rVV10": 1.57, "HSE06-D3(BJ)": 2.74}, "dipole_e_Å": -0.17}, {"state": "the path's end", "is": "a minimum", "energy_eV": 0.08, "lengths_Å": {"N160–H156": 1.06, "C150–H156": 2.09}, "bonded_neighbours_Å": {"C150": "O152 1.36, C149 1.49, C151 1.50", "H156": "N160 1.06", "N160": "H156 1.06"}, "bader_charges_e": {"C150": 0.54, "H156": 0.38, "N160": -0.43}, "moments_muB": {"cell": 3.0, "N160": 1.86, "C150": 0.58, "H156": 0.2, "O152": 0.13}, "gap_eV": {"r²SCAN+rVV10": 0.69, "HSE06-D3(BJ)": 1.74}, "dipole_e_Å": -0.17}, {"state": "the surface after the step", "is": "a minimum", "bonded_neighbours_Å": {"C150": "O152 1.36, C149 1.49, C151 1.49"}, "bader_charges_e": {"C150": 0.55}, "moments_muB": {"cell": 1.0, "C150": 0.68, "O152": 0.13}, "gap_eV": {"r²SCAN+rVV10": 2.19, "HSE06-D3(BJ)": 2.82}, "band_edges_from_the_vacuum_eV": {"r²SCAN+rVV10": {"highest_filled": -3.45, "lowest_empty": -1.26}, "HSE06-D3(BJ)": {"highest_filled": -3.98, "lowest_empty": -1.16}}, "dipole_e_Å": -0.06}, {"state": "the leaving gas", "is": "a molecule of NH", "lengths_Å": {"N160–H156": 1.04}, "stiff_vibrations_per_cm": [3247], "bonded_neighbours_Å": {"H156": "N160 1.04", "N160": "H156 1.04"}, "bader_charges_e": {"H156": 0.37, "N160": -0.37}, "moments_muB": {"molecule": 2.0, "N160": 1.85, "H156": 0.15}, "homo_lumo_gap_eV": {"r²SCAN+rVV10": 5.09, "HSE06-D3(BJ)": 6.36}}]}, "structures": {"about": "Positions in Å of the reacting groups and the atoms that hold them, with the vacuum along +z. The slab is periodic in its plane, so two bonded atoms may be printed a cell apart. The minima and saddles are r²SCAN+rVV10's.", "the path's start": "C149 5.22 3.39 22.32; C150 6.22 2.69 21.40; C151 7.59 3.36 21.51; O152 5.79 2.71 20.05; H156 6.32 1.64 21.73; N160 7.30 -0.66 22.02", "the saddle": "C149 5.15 3.41 22.30; C150 6.17 2.81 21.36; C151 7.56 3.37 21.52; O152 5.78 2.69 20.05; H156 6.32 1.50 21.83; N160 6.47 0.30 22.20", "the path's end": "C149 5.13 3.43 22.29; C150 6.16 2.93 21.33; C151 7.56 3.44 21.50; O152 5.78 2.67 20.05; H156 6.36 0.95 22.01; N160 6.40 -0.09 22.22"}, "run_times": ["search for the lowest product with the learned potential PET-MAD and D3(BJ), 2 runs (160 to 164 atoms): 637 to 720 s each on 16 vCPUs (AMD EPYC, Intel Xeon).", "first guesses at the step's saddles with the learned potential PET-MAD and D3(BJ) (164 atoms): 945 s on 16 vCPUs (AMD EPYC).", "relaxations with a learned potential, and not DFT (159 atoms): 64 s on one shared H100.", "checks of the proposed structures with the learned potential PET-MAD and D3(BJ) (164 atoms): 55 s on 8 vCPUs (AMD EPYC).", "r²SCAN+rVV10 relaxation in VASP, with the learned potential PET-MAD choosing the steps, 9 runs (144 to 159 atoms): 250 to 1,418 s each on 32 vCPUs (AMD EPYC, Intel Xeon).", "r²SCAN+rVV10 single point in VASP, after a rough start in RPBE, 12 runs (144 to 160 atoms): 190 to 577 s each on 32 vCPUs (AMD EPYC, Intel Xeon).", "r²SCAN+rVV10 relaxation of a molecule in VASP, with the learned potential PET-MAD choosing the steps, 3 runs (1 to 20 atoms): 132 to 2,907 s each on 8 vCPUs (AMD EPYC, Intel Xeon).", "r²SCAN+rVV10 single point of a molecule in VASP, after a rough start in RPBE, 3 runs (1 to 20 atoms): 180 to 305 s each on 8 vCPUs (AMD EPYC, Intel Xeon).", "r²SCAN+rVV10 search for saddles and their ends in VASP, with the learned potential PET-MAD choosing the steps (160 atoms): 9,652 s on 32 vCPUs (AMD EPYC).", "rev-vdW-DF2 single point of a molecule in VASP, after a rough start in RPBE, 2 runs (1 to 2 atoms): 201 to 314 s each on 8 vCPUs (AMD EPYC, Intel Xeon).", "RPBE single point of a molecule in VASP, after a rough start in RPBE, 2 runs (1 to 2 atoms): 102 to 110 s each on 8 vCPUs (AMD EPYC, Intel Xeon).", "HSE06-D3(BJ) single point of a molecule in VASP, after a rough start in RPBE, 2 runs (1 to 2 atoms): 113 to 145 s each on 8 vCPUs (Intel Xeon).", "rev-vdW-DF2 single point in VASP, after a rough start in RPBE, 5 runs (158 to 160 atoms): 238 to 441 s each on 16 vCPUs (AMD EPYC, Intel Xeon).", "RPBE single point in VASP, after a rough start in RPBE, 5 runs (158 to 160 atoms): 243 to 507 s each on 16 vCPUs (AMD EPYC, Intel Xeon).", "HSE06-D3(BJ) single point in VASP, after a rough start in RPBE, 5 runs (158 to 160 atoms): 335 to 1,345 s each on 32 vCPUs (AMD EPYC, Intel Xeon).", "r²SCAN+rVV10 force constants by finite differences in VASP, 5 runs (158 to 160 atoms): 3,935 to 7,543 s each on 32 vCPUs (AMD EPYC).", "r²SCAN+rVV10 force constants by finite differences in VASP, 2 runs (1 to 2 atoms): 723 to 1,092 s each on 8 vCPUs (Intel Xeon)."]}